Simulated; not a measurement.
{"material": "amorphous B₄₅Al₃₂Y₂₃ oxide", "nominal_atomic_percent": {"Al": 12.8, "B": 18.0, "O": 60.0, "Y": 9.2}, "how_its_cells_were_made": "The learned potential PET-MAD-S 1.6 cooled 6 melts of about 100 atoms (starting temperature 3600 to 4300 K) at 99 to 120 K/ps, with its pressure corrected to DFT's, to 45% of their starting temperature, and then to 300 K in a few ps. VASP, in r²SCAN+rVV10 without spin, then relaxed each glass's atoms and volume at 0 K. Springs kept the hot anions from pairing. So fast a quench leaves more disorder than a real glass has, and the composition may really crystallise or unmix.", "cell": "Number 4 of 6. One cell's values scatter about the glass's.", "atoms_in_the_cell": {"Al": 12, "B": 18, "O": 60, "Y": 10}, "structure": {"method": "A learned potential's quench, last relaxed in r²SCAN+rVV10 by our DFT code.", "cubic_cell_side_angstrom": 10.679, "positions_angstrom": {"Al": [[2.51, 3.8, 9.07], [3.39, 4.64, 1.57], [5.44, 7.99, 10.64], [7.65, 8.9, 1.64], [2.21, 0.44, 0.51], [8.4, 5.83, 2.47], [5.04, 1.71, 10.45], [8.0, 4.99, 7.05], [0.36, 10.03, 8.75], [8.37, 3.61, 4.32], [5.81, 4.73, 3.51], [5.24, 4.45, 7.9]], "B": [[9.22, 6.21, 5.07], [6.2, 4.11, 0.9], [6.87, 6.52, 8.8], [2.85, 6.33, 10.24], [3.65, 1.68, 5.34], [3.91, 5.5, 5.61], [2.53, 0.03, 6.81], [2.58, 7.13, 2.69], [9.2, 9.76, 3.79], [9.14, 1.03, 8.39], [2.29, 2.61, 3.38], [7.16, 0.68, 1.25], [5.8, 10.22, 8.82], [2.11, 5.87, 6.88], [0.42, 2.42, 10.55], [6.31, 9.76, 4.93], [2.41, 9.58, 3.15], [8.28, 6.9, 10.66]], "O": [[5.33, 9.93, 3.96], [3.59, 9.98, 7.13], [1.11, 2.11, 3.75], [2.53, 1.2, 6.0], [6.75, 9.89, 7.94], [1.15, 2.87, 9.51], [3.49, 6.3, 2.1], [10.11, 0.69, 9.27], [5.05, 9.27, 9.52], [1.73, 6.9, 9.8], [3.39, 1.63, 0.12], [1.8, 9.94, 9.84], [2.53, 5.5, 5.59], [4.01, 7.09, 10.2], [2.93, 4.94, 10.54], [5.77, 0.84, 1.17], [7.78, 10.3, 0.64], [4.58, 5.53, 4.43], [7.54, 6.68, 7.64], [5.55, 0.88, 8.97], [2.41, 3.55, 2.41], [9.92, 0.07, 3.24], [9.11, 6.08, 10.06], [6.62, 3.35, 4.15], [9.33, 4.59, 8.02], [6.53, 8.5, 5.42], [6.82, 6.11, 3.24], [4.9, 1.66, 5.76], [10.1, 8.58, 8.38], [7.74, 1.53, 2.15], [8.47, 7.32, 1.27], [7.06, 0.19, 5.22], [1.66, 9.75, 4.27], [1.79, 7.21, 7.01], [6.04, 5.52, 9.09], [5.15, 4.2, 1.88], [8.11, 9.16, 3.25], [8.41, 5.09, 5.35], [4.08, 3.37, 8.52], [1.22, 10.35, 7.18], [9.26, 2.26, 4.8], [9.04, 4.21, 2.83], [5.97, 8.32, 1.55], [6.72, 3.79, 7.21], [7.31, 4.87, 0.98], [0.78, 1.44, 0.77], [2.52, 10.29, 2.03], [9.69, 9.32, 5.05], [9.81, 6.81, 6.16], [9.08, 0.46, 7.12], [4.52, 5.63, 6.81], [9.96, 3.09, 0.29], [8.17, 1.92, 8.73], [1.82, 4.99, 7.87], [3.5, 2.2, 4.02], [1.29, 6.94, 2.93], [7.11, 7.4, 9.94], [9.43, 6.64, 3.83], [3.19, 8.32, 3.18], [6.08, 3.19, 10.58]], "Y": [[5.35, 7.74, 3.61], [10.6, 6.42, 8.43], [3.0, 8.56, 8.65], [6.78, 1.43, 7.04], [8.34, 3.8, 9.83], [9.95, 2.11, 2.36], [0.73, 7.79, 4.82], [0.12, 0.76, 5.27], [8.38, 8.91, 6.85], [5.82, 1.35, 3.52]]}}, "density": {"method": "The volume that VASP's r²SCAN+rVV10 gave after the learned potential's quench.", "known_error": "It was 4% from the measured density (root mean square) in 45 oxide glasses and dense films.", "g_per_cm3": 3.23}, "thermal_conductivity": {"method": "Calculated by the harmonic theory of Allen and Feldman, in r²SCAN+rVV10 without spin, by our plane-wave PAW DFT code. That relaxed the cell's atoms again at its volume, to 0.003 eV/Å, and found its force constants by perturbation theory, at 500 eV and Γ. They were interpolated to 4×4×4 wavevectors, with the long-ranged forces of the Born charges. A mode's diffusivity sums its couplings to the others by the heat flux, and we gave that sum's delta function a Gaussian's standard deviation of 1.4 meV, which is four spacings of the lower half of the modes. The modes have Bose–Einstein statistics, and the structure is frozen at every temperature. Anharmonicity, the long free paths of sound waves, any electrons' heat and a film's interfaces are left out.", "known_error": "It usually reads low, and it failed its check on films. For about 55 bulk oxide glasses at room temperature, it gave a median 0.8 of the measured value, and 0.65 to 1.1 for eight in ten. About a quarter of those were measured as diffusivities, which we multiplied by our own heat capacities. For 19 oxide and nitride films the median was 0.8 too, but that range was 0.5 to 1.6, and it predicted the changes between one laboratory's films no better than assuming none. In–Zn and In–Ga–Zn oxides read 0.45 to 0.75, and no oxide of Hf or Zr could be checked. Other temperatures are nearly unchecked, and the cold values can be much lower still, as Si₃N₄'s was at 100 K.", "at_300_k_w_per_m_k": 0.711, "along_x_y_and_z_at_300_k_w_per_m_k": [0.689, 0.697, 0.746], "by_temperature_w_per_m_k": {"100 K": 0.396, "150 K": 0.529, "200 K": 0.613, "250 K": 0.67, "300 K": 0.711, "400 K": 0.765, "500 K": 0.799, "600 K": 0.822}}, "dielectric_response": {"method": "Perturbation theory in r²SCAN+rVV10 by our DFT code, on a shifted 2×2×2 mesh, with the ions' part from the harmonic modes at Γ. One soft mode can dominate that part in a cell.", "known_error": "These weren't themselves checked against measurements. In 356 oxide cells both constants were a median 2% above those of a method in VASP, whose static constant erred by about 25% against measured oxides. That one was 1.6 to 1.8 times too high for five of nine films with much La or Zr, and only 0.4 to 0.6 of the four highest measured constants, those of Nb₂O₅, SrTa₂O₆, LaLuO₃ and a bismuth borate.", "electronic_dielectric_constant": 2.79, "static_dielectric_constant": 7.67, "mean_born_charges_e": {"Al": 2.78, "B": 2.11, "O": -1.78, "Y": 3.59}}, "run_times": ["r²SCAN+rVV10 relaxation, perturbation theory with a field and Allen–Feldman sums in our DFT code (100 atoms): 421 s on 16 vCPUs (AMD EPYC)."]}